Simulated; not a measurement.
{"formula": "VAu", "space_group": "C2/m", "property": "relaxed structure and formation energy", "method": {"name": "r²SCAN", "program": "our DFT code", "known_error": "On magnetic metals in our tests, it missed measured formation enthalpies by 0.08 eV per atom and volumes by 2% on average. Its competing phases and elements may have used any of our builds. Put on one zero, their energies agreed within 0.13 meV per atom in nine of ten, but about one magnetic run in fifty ended in another state."}, "notes": ["A learned potential took the relaxation's first steps, and DFT finished it. No distortion of lower symmetry was looked for, except any that an order of spins or orbitals brings, so the crystal may be unstable against one.", "The values with spin–orbit coupling rest on a further run, with no atom moved and the spins started along c. All the others leave it out. In our tests on six compounds, our DFT code and VASP differed by 0.01 eV per atom on average in the coupling's effect on the formation energy.", "The hull is built from a list of measured and predicted phases of these elements, in the same method. Most of those were relaxed by a learned potential and then loosely by DFT, which in a few left the potential's cell as it was.", "In our tests the cohesive energies of 22 transition metals missed by 0.4 eV per atom on average, and a compound carries its elements' errors in proportion.", "The states at the Fermi level are averaged over about 0.1 eV.", "The formation energy is relative to bcc V and fcc Au.", "r²SCAN can give a metal moments that are too large, or that the real one lacks, and can choose the wrong order."], "caution": "Some of these results are doubtful; see the notes after them.", "structure": {"cell": {"a": 3.969, "b": 3.977, "c": 8.051, "beta": 92.6}, "sites": [["V", "4i", 0.2057, 0, 0.1154], ["Au", "4i", 0.2649, 0, 0.6421]], "relaxed_in": "r²SCAN", "before_relaxation": {"source": "a calculated one from the Alexandria database", "space_group": "P2_1/m", "cell": {"a": 2.787, "b": 2.788, "c": 8.192, "beta": 92.95}, "sites": [["V", "2e", 0.1914, 0.25, 0.1111], ["Au", "2e", 0.2678, 0.25, 0.6446]]}}, "values": {"formation_energy_eV_per_atom": -0.042, "energy_above_hull_meV_per_atom": 107, "cohesive_energy_eV_per_atom": 4.09, "band_gap_eV": 0.0, "states_at_fermi_level_per_eV_per_atom": 0.6, "unenhanced_sommerfeld_coefficient_mJ_per_K2_per_mol_of_atoms": 1.42, "density_g_per_cm3": 12.97, "volume_Å3_per_atom": 15.87, "magnetic_order": "antiferromagnetic", "kind_of_order_is_decided_in_this_method": true, "net_moment_μB_per_formula_unit": 0.0, "formation_energy_with_spin_orbit_eV_per_atom": -0.059, "band_gap_with_spin_orbit_eV": 0.0, "states_at_fermi_level_with_spin_orbit_per_eV_per_atom": 0.62, "dimensions_of_bonding": 3, "is_polar": false, "nearest_neighbours_Å": {"V–V": 2.42, "V–Au": 2.76}, "neighbours": {"V": "8 V (1 at 2.42 and 7 at 2.75 to 3.05 Å) and 4 Au (1 at 2.76, 2 at 2.79 and 1 at 2.80 Å) [cuboctahedron]", "Au": "4 V (1 at 2.76, 2 at 2.79 and 1 at 2.80 Å) and 8 Au at 2.81 to 3.04 Å [cuboctahedron]"}, "lowest_mixture_of_other_formulas": [{"formula": "VAu2", "space_group": "Immm", "share_of_atoms": 0.6, "formation_energy_eV_per_atom": -0.168, "structure_is_from": "the Materials Project"}, {"formula": "V3Au", "space_group": "Pm-3n", "share_of_atoms": 0.4, "formation_energy_eV_per_atom": -0.121, "structure_is_from": "the Materials Project"}], "energy_above_that_mixture_meV_per_atom": 107}, "notes_on_the_results": {"notes": ["The crystal's relaxation began in space group P2_1/m with 4 atoms in the primitive cell, and didn't keep that symmetry.", "Another structure of this formula, one built by analogy with a form of TaAu, in space group P4/mmm, lies 71 meV per atom below the crystal. That structure has a formation energy of −0.113 eV per atom and 16.2 Å³ per atom, and is listed with 2 atoms in its primitive cell. On its own mesh of k-points, that structure's gap is zero in r²SCAN."]}, "run_times": {"relaxation_and_ground_state": ["The learned potential PET-OMat, first guess at the structure, which DFT may not use (4 atoms): 7 s on 4 vCPUs (AMD EPYC).", "Our DFT code, r²SCAN single point, 26 runs: from 5 s (4 atoms, 128 k-points, spin-polarised) to 36 s (8 atoms, 240 k-points, spin-polarised, light settings) on 4 vCPUs, summing to 6.5 min.", "Our DFT code, r²SCAN single point (8 atoms, 270 k-points, spin-polarised, light settings): 9 s on 16 vCPUs (AMD EPYC).", "Our DFT code, r²SCAN relaxation, 6 runs (spin-polarised): from 32 s (8 atoms, 300 k-points, 8 steps) to 2.9 min (8 atoms, 300 k-points, 9 steps) on 4 vCPUs, summing to 6.1 min.", "Our DFT code, r²SCAN relaxation, 3 runs (spin-polarised): from 5 s (4 atoms, 3,264 k-points, 5 steps) to 7 s (8 atoms, 672 k-points, 8 steps) on one H100 GPU, summing to 17 s.", "Our DFT code, r²SCAN relaxation, 2 runs (8 atoms, spin-polarised): 54 s (294 k-points, 8 steps) and 94 s (672 k-points, 7 steps) on 16 vCPUs.", "Our DFT code, r²SCAN single point (8 atoms, 270 k-points, spin-polarised, light settings): 79 s on 4 vCPUs (AMD EPYC 7R43).", "Our DFT code, r²SCAN single point with band energies (8 atoms, 672 k-points, bands at 826 k-points, spin-polarised): 5 s on one H100 GPU.", "Our DFT code, r²SCAN single point with density of states (8 atoms, 144 k-points, 1,152-point k-mesh for the density of states, spin-polarised): 40 s on 4 vCPUs (Intel Xeon 6975P-C).", "Our DFT code, r²SCAN+SOC single point with density of states (8 atoms, 144 k-points, 1,152-point k-mesh for the density of states): 29 s on one H100 GPU.", "Together these used 1.7 vCPU-hours and 50 s of an H100."]}}